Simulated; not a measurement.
{"material": "amorphous SiO₂/largely crystalline HfO₂ with an oxide layer of 50% Sc and 50% W", "family": "dipole layers between amorphous silica and largely crystalline hafnia", "design": {"dopant": "W", "codopant": "Sc", "share": 50}, "added_cations_1e14_per_cm2": {"Sc": 3.63, "W": 3.63}, "method": "Learned potentials made this structure. NEP89 quenched the two films, and PET-MAD relaxed them, and then, with every mass set to 25 u, melted the middle of the stack at 5000 K, held it at 3200 K for 4.5 ps, cooled it to 1400 K in 9 ps and then to 100 K, and relaxed it. r²SCAN at 500 eV (PAW, Γ point, dipole correction) then relaxed it for up to 12 steps, towards 0.12 eV/Å. Atoms tagged 0 stayed where the potentials put them, and those tagged 2 moved as one body. The undoped stacks' and crystalline oxides' values were calculated beforehand in the DFT code, with the same PAW files. A threshold shift is the vacuum step of a blank, which is the same stack with a layer of HfO₂, less this stack's.", "check_against_measurements": "This method missed its check: for six elements, differences between mean shifts were 0.32 V off, where 0.25 was allowed and predicting no change gives 0.44. That supports a large change's direction, and not its size. The other quantities are unchecked. Measured with Sc alone, in other stacks: −0.05 V for a whole film of its oxide, with fixed charge taken out (Adachi et al., ECS Transactions 11(4), 157, 2007). No measured shift was compared for W.", "limits": "There is no silicon channel, gate metal or fixed charge, and the layer was put at the interface by hand. The potentials have no explicit long-range electrostatics. PET-MAD's energies favour large dipoles more than r²SCAN's do, so it probably exaggerates differences between layers. The slab's free faces can set its gap. The melt's height is fixed by an assumed volume for each oxide, which the added thickness mostly repeats.", "note": "This is one small glass. Its step scatters from glass to glass by 0.6 to 1.2 V, depending on the layer, so only the mean of many is a prediction. A state's shares are as the DFT code divides it among the atoms, and another division would give other shares.", "zero_of_the_shifts": "The blank only adds HfO₂ to HfO₂, which should shift nothing, yet its vacuum step lies 0.26 ± 0.05 V from that of the stack with no layer, for an unknown cause. So the zero of these shifts is unsure by about that much, and those from the blank were mostly more negative than the measured ones. This layer's mean shift is negative from the blank and positive from the stack with no layer, so the calculation doesn't show which way it moves a threshold.", "threshold_shift_of_all_cells_V": {"mean": -0.121, "standard_error": 0.074, "cells": 128, "mean_from_the_stack_with_no_layer": 0.144}, "r2SCAN": {"vacuum_step_hafnia_less_silica_eV": -0.412, "slab_gap_eV": 3.556, "highest_filled_state_shares": {"O": 0.94, "Si": 0.0, "Hf": 0.06, "W": 0.0, "Sc": 0.0}, "lowest_empty_state_shares": {"O": 0.4, "Si": 0.01, "Hf": 0.01, "W": 0.53, "Sc": 0.05}, "threshold_shift_V": -1.446, "largest_force_left_eV_per_angstrom": 1.418, "dopants": {"Sc": {"effective_coordination_number": 4.49, "oxygen_bond_angstrom": 2.046, "share_of_its_oxygens_on_Si": 0.21, "share_of_its_oxygens_on_Hf": 0.29}, "W": {"effective_coordination_number": 4.13, "oxygen_bond_angstrom": 1.806, "share_of_its_oxygens_on_Si": 0.06, "share_of_its_oxygens_on_Hf": 0.53}}, "Si_O_Si_bridges": 46, "oxygens_on_one_Si": 4, "O_O_bonds": 0}, "structure_from_the_learned_potentials": {"cell_angstrom": [10.5, 10.5, 30.0], "elements": "O O Si O Si O O O O O Si Si O O O O O O O Si O O Si O O O O O Si O O O O Si O Si O Si O O Si O O O Si O O O Si O Si Si Si Si Si O O O O O O O O O Si Si Si Si O Si O Si Hf O O O Hf Hf O O O O O O Hf Hf O O O O O O O O O O O O O O O Hf Hf O O Hf Hf O O Hf Hf O O O Hf O O Hf Hf Hf O Hf O O O O O Hf O O Hf Hf O Hf O O O O Hf Hf O O Hf Hf O O W Sc W O O Sc Sc O O O O O W O O O O O Sc O O O W O", "tags": "00010011011110000011101100110101000001010110010010111111110011111000000011221221212122212111122122222211211112222122112211212112221121111212111211111111111111111111111111", "positions_angstrom": [[3.497, 2.172, 6.356], [4.709, 10.22, 8.683], [0.591, 2.062, 8.718], [7.443, 2.556, 9.379], [2.102, 1.363, 6.366], [1.678, 7.81, 5.258], [0.713, 2.158, 10.325], [2.209, 4.695, 14.9], [9.574, 1.588, 8.374], [8.644, 0.496, 10.569], [6.1, 3.389, 9.221], [9.766, 5.229, 11.668], [3.526, 3.262, 11.746], [1.025, 2.388, 5.701], [9.637, 4.157, 6.449], [4.038, 8.484, 5.91], [7.383, 0.137, 8.325], [5.687, 0.768, 6.516], [4.5, 8.452, 10.654], [4.46, 4.552, 11.46], [10.26, 5.824, 10.227], [10.448, 8.305, 8.991], [4.616, 10.065, 10.31], [8.371, 4.456, 11.67], [1.365, 6.654, 7.639], [8.922, 6.267, 8.07], [8.44, 7.672, 10.371], [2.24, 7.681, 9.924], [2.509, 8.99, 6.016], [9.573, 9.338, 12.277], [2.26, 10.498, 5.491], [3.563, 0.602, 11.008], [4.19, 7.248, 8.287], [8.236, 1.189, 9.193], [9.948, 6.637, 5.724], [6.011, 10.142, 7.658], [7.526, 5.428, 6.029], [3.785, 7.227, 9.858], [5.747, 3.474, 6.431], [7.599, 0.342, 13.017], [4.978, 2.168, 6.971], [9.544, 6.662, 12.546], [4.152, 1.262, 13.531], [4.911, 2.234, 8.614], [9.001, 5.64, 6.578], [7.197, 8.281, 12.461], [5.216, 6.1, 6.391], [1.629, 1.094, 7.915], [0.529, 2.504, 11.907], [0.963, 3.523, 8.078], [6.486, 9.791, 12.512], [9.522, 6.996, 9.36], [4.448, 0.007, 14.555], [3.296, 1.709, 12.211], [8.771, 7.956, 11.936], [3.91, 5.752, 10.513], [5.712, 3.808, 10.717], [1.755, 1.761, 12.646], [6.573, 4.87, 8.484], [2.074, 9.091, 7.569], [5.18, 5.149, 12.75], [6.017, 10.372, 11.083], [9.779, 1.675, 12.565], [4.451, 5.564, 16.599], [8.979, 0.361, 12.128], [6.244, 4.941, 6.877], [4.938, 7.596, 6.919], [1.471, 7.997, 8.564], [6.199, 8.6, 7.191], [1.042, 6.544, 6.04], [1.518, 5.007, 5.756], [0.704, 3.779, 6.476], [9.713, 8.959, 20.538], [6.776, 2.958, 14.597], [6.347, 6.572, 22.926], [9.847, 4.049, 22.736], [6.084, 3.876, 20.637], [8.096, 5.456, 23.219], [8.092, 9.336, 24.672], [6.651, 10.173, 18.802], [6.346, 4.047, 22.735], [0.83, 5.242, 17.636], [2.846, 6.571, 22.928], [9.763, 7.673, 15.931], [4.596, 5.457, 23.218], [1.095, 0.209, 23.204], [8.099, 6.897, 24.739], [9.654, 2.172, 20.026], [9.845, 1.328, 22.918], [4.614, 8.232, 17.25], [6.056, 7.656, 19.437], [8.991, 4.174, 18.491], [4.408, 2.783, 20.47], [4.594, 9.337, 24.676], [4.596, 6.896, 24.742], [9.307, 4.538, 15.711], [6.343, 9.3, 22.723], [4.594, 4.083, 24.688], [9.846, 6.574, 22.917], [4.594, 1.641, 24.733], [9.846, 9.303, 22.721], [6.347, 8.046, 24.309], [4.669, 6.454, 18.483], [4.588, 10.029, 21.026], [2.846, 9.297, 22.722], [7.884, 6.429, 19.407], [9.947, 4.132, 20.574], [1.188, 5.252, 21.124], [7.743, 2.006, 17.228], [1.095, 5.457, 23.217], [9.846, 8.044, 24.304], [1.097, 4.083, 24.689], [1.095, 1.64, 24.735], [3.02, 5.363, 19.044], [2.846, 8.046, 24.309], [2.845, 1.324, 22.917], [9.904, 6.063, 19.683], [2.661, 9.044, 17.216], [9.846, 2.79, 24.316], [6.346, 2.79, 24.315], [3.868, 6.957, 14.078], [0.899, 1.297, 19.209], [8.094, 4.083, 24.691], [8.9, 8.213, 18.689], [2.844, 4.047, 22.733], [4.586, 5.343, 21.182], [8.066, 7.829, 20.975], [4.594, 0.208, 23.203], [1.091, 6.896, 24.739], [6.345, 1.324, 22.92], [8.098, 1.1, 19.113], [3.01, 4.081, 20.639], [8.095, 1.641, 24.737], [2.712, 9.386, 20.552], [1.126, 0.179, 21.01], [7.019, 2.279, 20.11], [8.047, 4.936, 21.022], [1.094, 9.336, 24.675], [1.353, 6.588, 19.367], [8.095, 0.21, 23.203], [2.492, 10.467, 18.76], [1.41, 3.08, 19.904], [6.434, 9.238, 20.588], [2.846, 2.79, 24.313], [9.911, 10.394, 18.912], [5.68, 0.445, 15.577], [9.898, 9.003, 17.118], [5.86, 7.161, 13.829], [10.172, 4.002, 17.173], [0.884, 8.167, 18.175], [2.14, 7.259, 16.252], [6.968, 4.205, 12.992], [6.632, 8.646, 17.254], [7.358, 6.657, 17.415], [8.158, 10.41, 20.988], [8.362, 9.863, 16.721], [5.09, 2.902, 16.894], [0.791, 9.984, 16.525], [3.146, 6.039, 15.435], [6.783, 7.949, 15.311], [7.278, 5.761, 14.037], [3.292, 9.922, 15.439], [5.239, 9.458, 13.505], [0.374, 2.34, 17.373], [8.202, 6.438, 15.662], [3.169, 7.858, 19.276], [6.166, 5.127, 19.075], [0.376, 4.109, 12.145], [6.357, 2.099, 16.099], [1.05, 8.066, 20.809]]}, "structure_after_r2SCAN": {"cell_angstrom": [10.5, 10.5, 30.0], "elements": "O O Si O Si O O O O O Si Si O O O O O O O Si O O Si O O O O O Si O O O O Si O Si O Si O O Si O O O Si O O O Si O Si Si Si Si Si O O O O O O O O O Si Si Si Si O Si O Si Hf O O O Hf Hf O O O O O O Hf Hf O O O O O O O O O O O O O O O Hf Hf O O Hf Hf O O Hf Hf O O O Hf O O Hf Hf Hf O Hf O O O O O Hf O O Hf Hf O Hf O O O O Hf Hf O O Hf Hf O O W Sc W O O Sc Sc O O O O O W O O O O O Sc O O O W O", "tags": "00010011011110000011101100110101000001010110010010111111110011111000000011221221212122212111122122222211211112222122112211212112221121111212111211111111111111111111111111", "positions_angstrom": [[3.497, 2.172, 6.356], [4.709, 10.22, 8.683], [0.591, 2.062, 8.718], [7.445, 2.559, 9.352], [2.102, 1.363, 6.366], [1.678, 7.81, 5.258], [0.759, 2.151, 10.317], [1.782, 4.981, 15.702], [9.574, 1.588, 8.374], [8.659, 0.533, 10.577], [6.101, 3.388, 9.213], [9.81, 5.252, 11.671], [3.587, 3.458, 11.827], [1.025, 2.388, 5.701], [9.637, 4.157, 6.449], [4.038, 8.484, 5.91], [7.383, 0.137, 8.325], [5.687, 0.768, 6.516], [4.458, 8.536, 10.666], [4.608, 4.674, 11.496], [10.269, 5.831, 10.215], [10.448, 8.305, 8.991], [4.659, 10.132, 10.326], [8.391, 4.528, 11.757], [1.365, 6.654, 7.639], [8.922, 6.267, 8.07], [8.417, 7.649, 10.391], [2.245, 7.696, 9.918], [2.509, 8.99, 6.016], [9.587, 9.324, 12.235], [2.26, 10.498, 5.491], [3.685, 0.759, 11.001], [4.19, 7.248, 8.287], [8.236, 1.189, 9.193], [9.948, 6.637, 5.724], [6.011, 10.142, 7.658], [7.526, 5.428, 6.029], [3.8, 7.286, 9.87], [5.747, 3.474, 6.431], [7.657, 0.326, 13.031], [4.978, 2.168, 6.971], [9.583, 6.678, 12.546], [4.357, 1.506, 13.48], [4.911, 2.234, 8.614], [9.001, 5.64, 6.578], [7.198, 8.266, 12.554], [5.216, 6.1, 6.391], [1.629, 1.094, 7.915], [0.594, 2.503, 11.902], [0.963, 3.523, 8.078], [6.519, 9.795, 12.554], [9.512, 7.002, 9.368], [4.581, 0.293, 14.564], [3.422, 1.88, 12.198], [8.754, 7.949, 11.958], [3.994, 5.85, 10.56], [5.713, 3.818, 10.68], [1.877, 1.844, 12.624], [6.573, 4.87, 8.484], [2.074, 9.091, 7.569], [5.419, 5.305, 12.711], [6.079, 10.342, 11.096], [9.894, 1.622, 12.563], [4.175, 6.097, 17.145], [9.021, 0.36, 12.129], [6.244, 4.941, 6.877], [4.938, 7.596, 6.919], [1.471, 7.997, 8.564], [6.199, 8.6, 7.191], [1.042, 6.544, 6.04], [1.518, 5.007, 5.756], [0.704, 3.779, 6.476], [9.702, 9.743, 20.826], [7.644, 2.79, 14.382], [6.292, 7.219, 23.191], [9.792, 4.696, 23.002], [6.06, 4.505, 20.908], [8.041, 6.103, 23.484], [8.037, 9.983, 24.937], [6.682, 10.711, 18.991], [6.292, 4.694, 23.0], [0.927, 6.035, 17.891], [2.791, 7.218, 23.193], [9.762, 8.046, 16.239], [4.541, 6.104, 23.483], [1.04, 0.856, 23.469], [8.044, 7.544, 25.004], [9.624, 2.713, 20.221], [9.79, 1.975, 23.183], [4.433, 8.775, 17.679], [6.024, 8.286, 19.776], [9.341, 4.555, 18.542], [4.402, 3.388, 20.801], [4.539, 9.984, 24.941], [4.541, 7.543, 25.006], [9.42, 5.065, 15.92], [6.288, 9.947, 22.988], [4.539, 4.73, 24.952], [9.791, 7.221, 23.182], [4.539, 2.288, 24.998], [9.792, 9.95, 22.986], [6.292, 8.693, 24.574], [4.56, 7.025, 19.039], [4.538, 10.716, 21.286], [2.791, 9.944, 22.987], [7.88, 7.104, 19.774], [9.93, 4.667, 20.802], [1.127, 5.848, 21.405], [7.832, 2.405, 17.303], [1.04, 6.104, 23.482], [9.792, 8.691, 24.568], [1.042, 4.73, 24.954], [1.04, 2.287, 25.0], [2.898, 5.87, 19.373], [2.791, 8.693, 24.574], [2.79, 1.97, 23.182], [9.846, 6.507, 19.898], [2.597, 9.668, 17.256], [9.791, 3.437, 24.581], [6.291, 3.436, 24.58], [3.874, 6.651, 14.369], [0.9, 1.88, 19.393], [8.04, 4.73, 24.956], [9.175, 8.733, 19.029], [2.789, 4.694, 22.998], [4.537, 5.991, 21.394], [8.058, 8.552, 21.236], [4.539, 0.854, 23.468], [1.036, 7.542, 25.004], [6.29, 1.971, 23.185], [8.067, 1.722, 19.295], [2.944, 4.63, 20.95], [8.04, 2.288, 25.002], [2.681, 9.989, 20.83], [1.034, 0.778, 21.251], [6.964, 3.046, 20.027], [8.01, 5.539, 21.284], [1.04, 9.982, 24.94], [1.288, 7.175, 19.673], [8.041, 0.857, 23.468], [2.463, 10.965, 18.961], [1.357, 3.599, 20.298], [6.372, 9.917, 20.837], [2.791, 3.436, 24.578], [9.908, 11.008, 19.058], [5.829, 0.734, 15.568], [9.885, 9.438, 17.365], [5.797, 7.226, 14.085], [10.546, 4.613, 17.254], [1.115, 8.674, 18.279], [2.182, 7.888, 16.145], [7.174, 4.434, 13.251], [6.482, 9.134, 17.438], [7.427, 7.341, 17.768], [8.061, 11.149, 21.228], [8.314, 10.186, 16.889], [5.583, 3.583, 15.997], [0.699, 10.457, 16.627], [2.938, 6.319, 15.868], [6.608, 8.198, 15.542], [7.27, 5.944, 14.416], [3.366, 10.379, 15.456], [5.25, 9.606, 13.565], [0.757, 2.938, 17.58], [8.16, 6.831, 16.02], [3.204, 8.263, 20.028], [6.178, 5.779, 19.371], [0.41, 4.111, 12.122], [6.776, 2.332, 15.87], [0.899, 8.722, 21.009]]}, "run_times": ["melt and quench of 2 cells with the learned potential PET-MAD, 64 runs (170 atoms): 4,254 to 5,451 s each on 4 vCPUs (AMD EPYC).", "r²SCAN relaxation, 128 runs (170 atoms): 150 to 1,060 s each on 16 vCPUs (AMD EPYC, Intel Xeon).", "HSE06 single point, 4 runs (170 atoms): 448 to 1,343 s each on 16 vCPUs (AMD EPYC, Intel Xeon)."]}